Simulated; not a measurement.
{"film": "amorphous Ga–Zn oxide (Ga:Zn = 5:1)", "defect": "one N in place of an O", "method": "Plane-wave PAW DFT in our DFT code, at the one k-point (¼, ¼, ¼) and at the film's own fixed lattice. r²SCAN found the structures, with the middle of a smooth cutoff at 330 eV in the searches and then at 540 eV. HSE06, DD-PBE0 and HISS are single points at those structures, at 510 eV. DD-PBE0 has 1/ε∞ = 0.309 of exact exchange, by the film's calculated ε∞, and HISS is a double range-separated hybrid. An even number of electrons was relaxed without spin, and then tested for a lower magnetic state in r²SCAN, but not in the hybrids. \"HSE06, relaxed\" is no single point, but has each structure converged again in HSE06. At each charge DFT relaxed starting structures about the site. Where a first round of those gave a form of the wanted sort, with an even number of electrons, a learned potential proposed more. The lowest form of that sort was taken, which needn't be the lowest in the cell. Where hops were searched, it then settled, step by step, into any lower minimum that it reaches with its charge kept, either over less than 0.2 eV or, if that minimum is no hop away, by a way no higher than its lowest hop. The film wasn't annealed about it. At −1 it's the ion N³⁻ at the chosen O's site, or within 2.5 Å of it. At 0 that N has one hole, and at +1 it's bonded to a neighbouring O, wherever the two then lie. A lone N with two holes, or one that is bonded to several O, wasn't searched. A single hole counts as trapped if two atoms have at least 0.45 of its spin in r²SCAN, by Hirshfeld's moments. r²SCAN tends to spread a hole, and to distort the film too little about it. It may find none where a hybrid would, and the hybrids' single points may bind one too weakly. That, or a missed form, would make the correlation energy U too low. A formation energy has the Fermi level at the same method's conduction edge, counts N from ½N₂ and O from ½O₂ at rest, and has Kumagai and Oba's correction for a charge's images. A level (q/q′) is the Fermi level at which those charges' lowest forms tie. Unless they say otherwise, levels are counted from the same method's conduction edge in the perfect cell, with its atoms at rest, so a positive one is in the band. The valence edge is that cell's highest filled level, and a level under it means that the holes would rather be in the band. Two charges' forms may lie at different places, and what is calculated from both then includes the energy of that move. A site that has no such form, as one that traps nothing, has no value. Two sites that lead to one form count once. Each quantity is over the sites that have it in all the methods shown, if there are at least four, and a method that lacks over a fifth of its sites isn't shown. Any groups are by the metals about the defect's anion, or for a level or a filling about the O that was taken out.", "film's_making": "The film is modelled by 8 cubic, periodic and stoichiometric cells of 174 atoms, with no surface and no hydrogen of their own. A learned potential cooled each from a melt, at 10 K/ps from 1,900 to 700 K, at no pressure. r²SCAN relaxed the cells to zero pressure, though a cube keeps a shear stress of about 1 GPa, and aged them: it put a vacancy (neutral, and +2) or a proton at each O, or a hydride beside each metal atom, relaxed, undid that and relaxed again, and kept any form that was over 0.04 eV lower with no O–O or metal–metal bond. A wider search can still find lower ones. A sputtered or ALD film isn't made so, and its structure may differ.", "known_errors": {"levels": "At 30 sites of ten such defects in three compositions, r²SCAN's search was repeated with up to twice the starts and other random shakes. Of their 55 forms, 51 kept their energy within 0.05 eV. The other four differed by 0.3 to 0.5 eV (20 to 35% of r²SCAN's mean gap), two each way, so a search can miss a lower form. In cells four times as large, relaxed again in r²SCAN at the lower cutoff and with no new search, 55 formation energies moved by 0.13 eV, and 39 levels by 0.12 (root mean squares; both about 9% of that gap). Those of charged added O, of two holes and of two trapped electrons moved by up to 0.5. At the same structures, 16 r²SCAN levels differed in VASP by 0.04 eV, and 47 formation energies by 0.08 (root mean squares; 3 and 6% of that gap). From each method's conduction edge, 27 two-electron levels of added O, and of N, F or Cl in an O's place, lay on average 0.60 eV higher in r²SCAN than in the RPA with G₀W₀'s edge, and 0.42 higher in HSE06 (20 and 14% of G₀W₀'s gap). DD-PBE0's and HISS's differed from the RPA's by 2 and 4% of it (root mean squares)."}, "lab_check": {"levels": "No energy or level of this defect in an amorphous film was compared with a measurement, so those and their trends with composition are unchecked. In crystals, the enthalpies of making Zn₃N₂, GaN and InN from their metals' oxides and N₂, with O₂ given off, were compared with measured ones, at 298 K and with r²SCAN's harmonic modes. HSE06's were 8% too low (0.39 eV for each N; a root mean square), which misses our bar of 0.2 eV, DD-PBE0's 8%, r²SCAN's 6% and HISS's 3%. HSE06's changes between metals were off by 22% of the measured changes, within our bar of 50%. In crystalline ZnO, the (0/−1) level's depth under the conduction edge was compared with a measured optical threshold. HSE06's was 45% too shallow (0.95 eV), which misses our bar of 0.3 eV, r²SCAN's 72%, DD-PBE0's 30% and HISS's 27%, though a threshold can overstate a level's depth. There HSE06 puts most of the neutral form's hole on N, as is observed. The level's change between oxides is unchecked. HSE06's gap of amorphous InGaZnO₄ is 21% under measured ones, and DD-PBE0's and HISS's are 8 to 9% over."}, "density_g/cm³": 5.2, "sites": "16 in 8 cells, each an O that was chosen at random, apart from its cell's others", "of_which_are_in_a_lower_form_of_their_cell,_to_which_the_defect_led,_and_needn't_be_typical": 1, "mean_gap_eV": {"r²SCAN": 2.22, "HSE06": 3.42, "DD-PBE0": 4.74, "HISS": 4.41, "HSE06, relaxed": 3.46}, "sites_with_a_form_from_r²SCAN's_search,_by_charge": {"+1": 16, "0": 16, "−1": 16}, "sites_with_both_even_charges,_by_the_stablest_at_the_conduction_edge": {"r²SCAN": {"−1": 16}, "HSE06": {"−1": 16}, "DD-PBE0": {"−1": 16}, "HISS": {"−1": 16}, "HSE06, relaxed": {"−1": 16}}, "the level (+1/−1) from the conduction edge, in eV": {"sites": 16, "mean": {"r²SCAN": -1.32, "HSE06": -1.56, "DD-PBE0": -2.13, "HISS": -2.02, "HSE06, relaxed": -1.58}, "standard_deviation": {"r²SCAN": 0.27, "HSE06": 0.28, "DD-PBE0": 0.28, "HISS": 0.3, "HSE06, relaxed": 0.27}, "least": {"r²SCAN": -1.73, "HSE06": -2.01, "DD-PBE0": -2.59, "HISS": -2.5, "HSE06, relaxed": -2.03}, "most": {"r²SCAN": -0.52, "HSE06": -0.78, "DD-PBE0": -1.38, "HISS": -1.33, "HSE06, relaxed": -0.8}, "HSE06's_mean_by_the_metals": {"Ga2Zn": "-1.59 at 4 sites", "Ga3": "-1.55 at 11 sites"}}, "the level (+1/0) from the conduction edge, in eV": {"sites": 16, "mean": {"r²SCAN": -1.46, "HSE06": -1.57, "DD-PBE0": -2.2, "HISS": -2.19, "HSE06, relaxed": -1.59}, "standard_deviation": {"r²SCAN": 0.46, "HSE06": 0.47, "DD-PBE0": 0.48, "HISS": 0.51, "HSE06, relaxed": 0.47}, "least": {"r²SCAN": -1.84, "HSE06": -1.99, "DD-PBE0": -2.62, "HISS": -2.74, "HSE06, relaxed": -2.01}, "most": {"r²SCAN": -0.21, "HSE06": -0.37, "DD-PBE0": -1.03, "HISS": -1.05, "HSE06, relaxed": -0.38}, "HSE06's_mean_by_the_metals": {"Ga2Zn": "-1.63 at 4 sites", "Ga3": "-1.57 at 11 sites"}}, "the level (0/−1) from the conduction edge, in eV": {"sites": 16, "mean": {"r²SCAN": -1.17, "HSE06": -1.55, "DD-PBE0": -2.06, "HISS": -1.86, "HSE06, relaxed": -1.57}, "standard_deviation": {"r²SCAN": 0.22, "HSE06": 0.23, "DD-PBE0": 0.24, "HISS": 0.26, "HSE06, relaxed": 0.23}, "least": {"r²SCAN": -1.61, "HSE06": -2.02, "DD-PBE0": -2.56, "HISS": -2.41, "HSE06, relaxed": -2.05}, "most": {"r²SCAN": -0.82, "HSE06": -1.2, "DD-PBE0": -1.7, "HISS": -1.45, "HSE06, relaxed": -1.22}, "HSE06's_mean_by_the_metals": {"Ga2Zn": "-1.54 at 4 sites", "Ga3": "-1.53 at 11 sites"}}, "the level (+1/−1) over the valence edge, in eV": {"sites": 16, "mean": {"r²SCAN": 0.9, "HSE06": 1.87, "DD-PBE0": 2.61, "HISS": 2.38, "HSE06, relaxed": 1.88}, "standard_deviation": {"r²SCAN": 0.28, "HSE06": 0.29, "DD-PBE0": 0.3, "HISS": 0.31, "HSE06, relaxed": 0.3}, "least": {"r²SCAN": 0.42, "HSE06": 1.37, "DD-PBE0": 2.09, "HISS": 1.82, "HSE06, relaxed": 1.39}, "most": {"r²SCAN": 1.6, "HSE06": 2.56, "DD-PBE0": 3.28, "HISS": 2.97, "HSE06, relaxed": 2.6}, "HSE06's_mean_by_the_metals": {"Ga2Zn": "1.89 at 4 sites", "Ga3": "1.86 at 11 sites"}}, "the level (+1/0) over the valence edge, in eV": {"sites": 16, "mean": {"r²SCAN": 0.76, "HSE06": 1.85, "DD-PBE0": 2.54, "HISS": 2.21, "HSE06, relaxed": 1.87}, "standard_deviation": {"r²SCAN": 0.44, "HSE06": 0.47, "DD-PBE0": 0.48, "HISS": 0.5, "HSE06, relaxed": 0.47}, "least": {"r²SCAN": 0.31, "HSE06": 1.38, "DD-PBE0": 2.06, "HISS": 1.6, "HSE06, relaxed": 1.41}, "most": {"r²SCAN": 1.9, "HSE06": 2.98, "DD-PBE0": 3.62, "HISS": 3.4, "HSE06, relaxed": 3.02}, "HSE06's_mean_by_the_metals": {"Ga2Zn": "1.84 at 4 sites", "Ga3": "1.84 at 11 sites"}}, "the level (0/−1) over the valence edge, in eV": {"sites": 16, "mean": {"r²SCAN": 1.05, "HSE06": 1.88, "DD-PBE0": 2.68, "HISS": 2.55, "HSE06, relaxed": 1.89}, "standard_deviation": {"r²SCAN": 0.26, "HSE06": 0.28, "DD-PBE0": 0.29, "HISS": 0.31, "HSE06, relaxed": 0.28}, "least": {"r²SCAN": 0.54, "HSE06": 1.35, "DD-PBE0": 2.12, "HISS": 1.92, "HSE06, relaxed": 1.37}, "most": {"r²SCAN": 1.56, "HSE06": 2.37, "DD-PBE0": 3.18, "HISS": 3.09, "HSE06, relaxed": 2.38}, "HSE06's_mean_by_the_metals": {"Ga2Zn": "1.93 at 4 sites", "Ga3": "1.88 at 11 sites"}}, "the correlation energy U, which is the second electron's level less the first's, in eV": {"sites": 16, "mean": {"r²SCAN": 0.29, "HSE06": 0.02, "DD-PBE0": 0.14, "HISS": 0.34, "HSE06, relaxed": 0.02}, "standard_deviation": {"r²SCAN": 0.47, "HSE06": 0.5, "DD-PBE0": 0.52, "HISS": 0.55, "HSE06, relaxed": 0.49}, "least": {"r²SCAN": -0.82, "HSE06": -1.15, "DD-PBE0": -1.11, "HISS": -0.99, "HSE06, relaxed": -1.16}, "most": {"r²SCAN": 0.99, "HSE06": 0.77, "DD-PBE0": 0.9, "HISS": 1.1, "HSE06, relaxed": 0.76}, "HSE06's_mean_by_the_metals": {"Ga2Zn": "0.09 at 4 sites", "Ga3": "0.04 at 11 sites"}}, "the formation energy at charge +1, in eV": {"sites": 16, "mean": {"r²SCAN": 6.02, "HSE06": 6.22, "DD-PBE0": 6.85, "HISS": 6.91, "HSE06, relaxed": 6.23}, "standard_deviation": {"r²SCAN": 0.47, "HSE06": 0.47, "DD-PBE0": 0.47, "HISS": 0.48, "HSE06, relaxed": 0.47}, "least": {"r²SCAN": 4.7, "HSE06": 4.93, "DD-PBE0": 5.61, "HISS": 5.76, "HSE06, relaxed": 4.94}, "most": {"r²SCAN": 6.53, "HSE06": 6.78, "DD-PBE0": 7.42, "HISS": 7.46, "HSE06, relaxed": 6.79}}, "the formation energy at charge 0, in eV": {"sites": 16, "mean": {"r²SCAN": 4.56, "HSE06": 4.65, "DD-PBE0": 4.66, "HISS": 4.71, "HSE06, relaxed": 4.64}, "standard_deviation": {"r²SCAN": 0.16, "HSE06": 0.17, "DD-PBE0": 0.17, "HISS": 0.18, "HSE06, relaxed": 0.16}, "least": {"r²SCAN": 4.25, "HSE06": 4.34, "DD-PBE0": 4.34, "HISS": 4.39, "HSE06, relaxed": 4.34}, "most": {"r²SCAN": 4.84, "HSE06": 4.92, "DD-PBE0": 4.95, "HISS": 4.99, "HSE06, relaxed": 4.92}, "HSE06's_mean_by_the_metals": {"Ga2Zn": "4.67 at 4 sites", "Ga3": "4.61 at 11 sites"}}, "the formation energy at charge −1, in eV": {"sites": 16, "mean": {"r²SCAN": 3.38, "HSE06": 3.1, "DD-PBE0": 2.6, "HISS": 2.86, "HSE06, relaxed": 3.07}, "standard_deviation": {"r²SCAN": 0.22, "HSE06": 0.22, "DD-PBE0": 0.23, "HISS": 0.25, "HSE06, relaxed": 0.22}, "least": {"r²SCAN": 3.07, "HSE06": 2.77, "DD-PBE0": 2.24, "HISS": 2.45, "HSE06, relaxed": 2.73}, "most": {"r²SCAN": 3.66, "HSE06": 3.41, "DD-PBE0": 2.93, "HISS": 3.27, "HSE06, relaxed": 3.38}, "HSE06's_mean_by_the_metals": {"Ga3": "3.13 at 7 sites", "Ga3Zn": "3.13 at 6 sites"}}, "the energy of filling the same site's vacancy from ½N₂, from charge 0 to −1, with electrons at the conduction edge, in eV": {"sites": 13, "mean": {"r²SCAN": -0.52, "HSE06": -0.61, "DD-PBE0": -1.22, "HISS": -1.21, "HSE06, relaxed": -0.64}, "standard_deviation": {"r²SCAN": 0.41, "HSE06": 0.42, "DD-PBE0": 0.42, "HISS": 0.45, "HSE06, relaxed": 0.42}, "least": {"r²SCAN": -1.0, "HSE06": -1.13, "DD-PBE0": -1.75, "HISS": -1.88, "HSE06, relaxed": -1.14}, "most": {"r²SCAN": 0.47, "HSE06": 0.39, "DD-PBE0": -0.22, "HISS": -0.17, "HSE06, relaxed": 0.36}, "HSE06's_mean_by_the_metals": {"Ga2Zn": "-0.26 at 4 sites", "Ga3": "-0.78 at 8 sites"}}, "the energy of filling the same site's vacancy from ½N₂, from charge +2 to −1, with electrons at the conduction edge, in eV": {"sites": 12, "mean": {"r²SCAN": -1.46, "HSE06": -2.09, "DD-PBE0": -3.76, "HISS": -3.44, "HSE06, relaxed": -2.16}, "standard_deviation": {"r²SCAN": 0.68, "HSE06": 0.7, "DD-PBE0": 0.74, "HISS": 0.84, "HSE06, relaxed": 0.7}, "least": {"r²SCAN": -2.67, "HSE06": -3.29, "DD-PBE0": -4.95, "HISS": -4.72, "HSE06, relaxed": -3.36}, "most": {"r²SCAN": -0.65, "HSE06": -1.19, "DD-PBE0": -2.76, "HISS": -2.24, "HSE06, relaxed": -1.26}, "HSE06's_mean_by_the_metals": {"Ga2Zn": "-1.85 at 4 sites", "Ga3": "-2.17 at 7 sites"}, "note": "Those that have it needn't be typical."}}